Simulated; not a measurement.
{"title": "HF turning NH₂ into NH₃, on aminated monoclinic HfO₂(001), with 3.8 bridging NH₂ and 3.8 bridging OH per nm²", "sort": "an anion's removal by an acid", "process": "chemical etching, by neutral molecules or atoms in a vacuum, with no ions, light or solvent", "equation": "*Hf + *NH₂ + HF(g) → *Hf–F + NH₃(g)", "notation": "A star marks an atom that is bound to the rest of the solid, a dot a dangling bond, and (g) one molecule or atom in the gas.", "surface": "aminated monoclinic HfO₂(001), with 3.8 bridging NH₂ and 3.8 bridging OH per nm².", "molecules": ["HF, hydrogen fluoride"], "series": [{"series": "A molecule parts over two of the surface's atoms (the proton's relay: none; the surface: aminated monoclinic HfO₂(001), with 3.8 bridging NH₂ and 3.8 bridging OH per nm²; the atoms to which its halves are drawn: Hf and NH₂)", "what_changes": "the etchant", "here": "HF"}, {"series": "A molecule parts over two of the surface's atoms (the etchant: HF; the surface: aminated monoclinic HfO₂(001), with 3.8 bridging NH₂ and 3.8 bridging OH per nm²; the atoms to which its halves are drawn: Hf and NH₂)", "what_changes": "the proton's relay", "here": "none"}, {"series": "A molecule parts over two of the surface's atoms (the etchant: HF; the proton's relay: none; the atoms to which its halves are drawn: a cation and NH₂)", "what_changes": "the surface and its site", "here": "aminated monoclinic HfO₂(001), with 3.8 bridging NH₂ and 3.8 bridging OH per nm²; Hf and NH₂"}], "method": {"slab": "The slab was cut from the bulk crystal, with 4 trilayers, of which the lowest is held. NH₃ was split on it, at places that were sought with the learned potential PET-MAD and ranked in r²SCAN+rVV10. Its back has the same ending, which is held too. For this record DFT relaxed all but the 40 held atoms of the slab's 128 (Hf₃₂N₈H₂₄O₆₄), in a periodic cell of 10.18 by 10.37 Å at 90° (1.06 nm²) that is 27.5 Å high.", "dft": "Plane-wave PAW DFT, with a cutoff of 570 eV (around which the plane waves fade out), the Γ point alone, Gaussian smearing of 0.01 eV and a dipole correction. Each gas is one molecule in a box, at the same cutoff. Structures were converged on r²SCAN+rVV10's own forces, to 0.03 eV/Å unless a doubt says otherwise, by our optimiser, in which a learned potential only chooses the next point. Each energy is then a single point with a search for lower electronic states, magnetic ones included. The values in HSE06-D3(BJ), rev-vdW-DF2, RPBE and ωB97M-V are such single points on r²SCAN+rVV10's structures, and not those methods' own minima or saddles. RPBE has no dispersion term, so can put a state that dispersion binds, as it does a large adsorbed molecule, far too high.", "search": "Paths were searched with the potential PET-MAD (PET-MAD-S 1.6, learned from r²SCAN without spin), with D3(BJ) added. From 3 choices of reacting atoms it relaxed 153 poses with the bonds half made, tried to climb from 7 of them to saddles, and drove the bonds from 16 other starts, and found 6 paths, repeats included. The choices were of these sorts: over two bonded atoms; over two atoms that aren't bonded. One of the lowest paths was then tried in DFT. A lower path, or another reaction altogether, may exist. Any barrier between the gas and the path's start wasn't searched for in DFT. Beside those counts, a second search from 23 new starts, with another learned potential, offered DFT one further path. The lowest product was also sought by a second search, from new starts.", "zero_point_terms": "They are harmonic, from the vibrations of 13 atoms at and around the reacting bonds, with all the others held."}, "known_errors": ["This sort of step hasn't been checked against measurements. Where 17 saddles from the same search were set against experiments, mostly for small molecules on silicon and metals, r²SCAN+rVV10's energy from the gas was off by 0.38 eV on average (70% of their mean size), and too low in 16.", "In a random 44 steps with a whole barrier, a harder search from another seed moved that by a mean 0.04 eV (3%), and lowered no highest saddle by over 0.05 eV, but in two it found only a barrier 0.3 or 0.5 eV (5 or 48%) higher. Of eight with a partial or stray path, it lowered one by 1.05 eV (75% of those barriers' mean). Of 11 with no barrier, it gave a saddle in one. ", "Energies are electronic ones, extrapolated to no smearing, with no zero-point, thermal or entropy terms and no spin–orbit coupling. They hold for this slab and coverage, and the slab's size wasn't varied for this case."], "reacting_bonds": {"mechanism_searched": "The molecule's F goes to Hf. Its H goes to NH₂, which leaves as NH₃.", "site_and_mechanism": "over two bonded atoms", "bonds_to_form": ["Hf101–F129", "N117–H130"], "bonds_to_break": ["F129–H130"], "bonds_free_to_break_or_stay": ["N117–Hf98", "N117–Hf101"]}, "outcome": "No barrier was found along this path. DFT followed it downhill to the reacted state. It starts 0.10 eV below the reactants apart, with the gas's nearest atom 2.4 Å from one of the surface's. The gas can also stay whole, as the adsorbed complex, and the barrier from that is unknown. The step's largest rise is from the path's end to the products apart.", "values": [{"quantity": "barrier from the path's start to its end", "definition": "No saddle was found, in r²SCAN+rVV10. The other methods didn't test that.", "eV": {"r²SCAN+rVV10": 0.0}}, {"quantity": "largest rise", "definition": "Each method's own largest rise from one state to a later one, between the reactants and the products, among the states that it calculated. In r²SCAN+rVV10 it's from the path's end to the products apart. In r²SCAN+rVV10 its surface after the step lies 0.80 eV above the lowest product found, so a better way to the gas may need up to that much less.", "eV": {"r²SCAN+rVV10": 1.24, "HSE06-D3(BJ)": 1.17, "rev-vdW-DF2": 1.07, "RPBE": 0.34, "ωB97M-V": 1.26}, "agreement": "The slab's 4 methods with dispersion span 0.19 eV, or 15% of r²SCAN+rVV10's value.", "zero_point_term_to_add_eV": {"r²SCAN+rVV10": -0.13}}, {"quantity": "adsorption energy", "definition": "The energy of the adsorbed complex less that of the reactants apart. It's negative where the gas binds, before it reacts. Only places near the reacting sites were searched.", "eV": {"r²SCAN+rVV10": -0.47, "HSE06-D3(BJ)": -0.33, "rev-vdW-DF2": -0.33, "RPBE": 0.08, "ωB97M-V": -0.37}, "agreement": "The slab's 4 methods with dispersion agree on the sign, and span 0.14 eV, or 30% of r²SCAN+rVV10's value. RPBE, without dispersion, has the opposite sign to r²SCAN+rVV10.", "zero_point_term_to_add_eV": {"r²SCAN+rVV10": 0.07}}, {"quantity": "reaction energy", "definition": "The energy of the products apart less that of the reactants apart. It's negative where the step releases energy. The surface after was relaxed from this path's end, and may not be in its lowest form.", "eV": {"r²SCAN+rVV10": -0.3, "HSE06-D3(BJ)": -0.21, "rev-vdW-DF2": -0.32, "RPBE": -0.8, "ωB97M-V": -0.22}, "agreement": "The slab's 4 methods with dispersion agree on the sign, and span 0.11 eV, or 37% of r²SCAN+rVV10's value. RPBE, without dispersion, has the same sign as r²SCAN+rVV10.", "zero_point_term_to_add_eV": {"r²SCAN+rVV10": 0.0}}, {"quantity": "reaction energy to the lowest product found", "definition": "The same equation's energy, to the lowest product of a separate search over sites and conformers, which a learned potential proposed and DFT relaxed. No path to that product was calculated. This case's series take this value. Its route or site: over two bonded atoms. In it Hf98 is bonded to O115, O93, O106, F129, O83, O89 and O87; Hf101 is bonded to O114, O95, O89, F129, O107 and O88; F129 is bonded to Hf101 and Hf98.", "eV": {"r²SCAN+rVV10": -1.1, "HSE06-D3(BJ)": -0.94, "rev-vdW-DF2": -1.03, "RPBE": -1.26, "ωB97M-V": -1.06}, "agreement": "The slab's 4 methods with dispersion agree on the sign, and span 0.16 eV, or 15% of r²SCAN+rVV10's value. RPBE, without dispersion, has the same sign as r²SCAN+rVV10."}, {"quantity": "reaction energy before anything leaves", "definition": "The energy of the path's end less that of the reactants apart.", "eV": {"r²SCAN+rVV10": -1.54, "HSE06-D3(BJ)": -1.37, "rev-vdW-DF2": -1.39, "RPBE": -1.14, "ωB97M-V": -1.48}, "agreement": "The slab's 4 methods with dispersion agree on the sign, and span 0.17 eV, or 11% of r²SCAN+rVV10's value. RPBE, without dispersion, has the same sign as r²SCAN+rVV10.", "zero_point_term_to_add_eV": {"r²SCAN+rVV10": 0.13}}, {"quantity": "desorption energy of what leaves", "definition": "The energy of the products apart less that of the path's end. It includes the surface's relaxation afterwards, and no barrier to it was searched for. In r²SCAN+rVV10 its surface after the step lies 0.80 eV above the lowest product found, so a better way to the gas may need up to that much less.", "eV": {"r²SCAN+rVV10": 1.24, "HSE06-D3(BJ)": 1.17, "rev-vdW-DF2": 1.07, "RPBE": 0.34, "ωB97M-V": 1.26}, "agreement": "The slab's 4 methods with dispersion agree on the sign, and span 0.19 eV, or 15% of r²SCAN+rVV10's value. RPBE, without dispersion, has the same sign as r²SCAN+rVV10.", "zero_point_term_to_add_eV": {"r²SCAN+rVV10": -0.13}}], "states": {"about": "All of these are r²SCAN+rVV10's, unless a key names another method. An atom's number is its place in the cell, and a bonded neighbour is any atom within about 1.3 times the sum of the covalent radii, which at a saddle can be a mere contact. Energies count from the surface before the step, with any arriving gas far away. Stiff vibrations are the harmonic ones above 1300 cm⁻¹, of the atoms around the reacting bonds alone. A slab's gap and edges are those of the whole thin slab at its k-points, surface states and underside included, so they aren't the material's own. Where a molecule has no bound empty level, its LUMO is a state of its box. The dipole is the whole cell's, and is positive where its positive end is on top.", "in_order": [{"state": "the surface before the step", "is": "a minimum", "lengths_Å": {"N117–Hf98": 2.3, "N117–Hf101": 2.2}, "stiff_vibrations_per_cm": [1563, 3121, 3499, 3581], "bonded_neighbours_Å": {"Hf98": "O115 2.02, O93 2.05, O106 2.17, O89 2.20, O83 2.22, O87 2.27, N117 2.30", "Hf101": "O114 1.98, O89 2.05, O95 2.06, O107 2.14, O88 2.20, N117 2.20", "N117": "H121 1.01, H126 1.01, Hf101 2.20, Hf98 2.30"}, "bader_charges_e": {"Hf98": 2.7, "Hf101": 2.66, "N117": -1.33}, "gap_eV": {"r²SCAN+rVV10": 4.27, "HSE06-D3(BJ)": 5.37}, "band_edges_from_the_vacuum_eV": {"r²SCAN+rVV10": {"highest_filled": -6.02, "lowest_empty": -1.75}, "HSE06-D3(BJ)": {"highest_filled": -6.7, "lowest_empty": -1.33}}, "dipole_e_Å": -0.01}, {"state": "the arriving gas", "is": "a molecule of HF", "lengths_Å": {"F129–H130": 0.92}, "stiff_vibrations_per_cm": [4095], "bonded_neighbours_Å": {"F129": "H130 0.92", "H130": "F129 0.92"}, "bader_charges_e": {"F129": -0.72, "H130": 0.72}, "homo_lumo_gap_eV": {"r²SCAN+rVV10": 9.73, "HSE06-D3(BJ)": 10.74}}, {"state": "the adsorbed complex", "is": "a minimum off the path, the lowest that was found with the gas whole, which may lie at another site", "energy_eV": -0.47, "lengths_Å": {"F129–H130": 0.96, "F129–Hf101": 2.46, "H130–Hf101": 2.46}, "stiff_vibrations_per_cm": [1334, 1561, 2812, 3258, 3495, 3572], "bonded_neighbours_Å": {"Hf101": "O114 1.97, O95 2.06, O89 2.08, O88 2.21, O107 2.21, N117 2.21, F129 2.46", "F129": "H130 0.96, Hf101 2.46", "H130": "F129 0.96"}, "bader_charges_e": {"Hf101": 2.67, "F129": -0.77, "H130": 0.72, "sum over the atoms from the gas": -0.04}, "gap_eV": {"r²SCAN+rVV10": 4.26, "HSE06-D3(BJ)": 5.36}, "dipole_e_Å": -0.07}, {"state": "the path's start", "is": "no minimum, but the point from which DFT's free relaxation began, as the potential's search placed it", "energy_eV": -0.1, "lengths_Å": {"Hf101–F129": 4.57, "N117–H130": 2.79, "F129–H130": 0.92, "N117–Hf98": 2.35, "N117–Hf101": 2.21}}, {"state": "the path's end", "is": "a minimum", "energy_eV": -1.54, "lengths_Å": {"Hf101–F129": 2.0, "N117–H130": 1.01, "F129–H130": 2.23, "N117–Hf98": 3.15, "N117–Hf101": 2.42}, "stiff_vibrations_per_cm": [1638, 1655, 3347, 3396, 3513, 3566], "bonded_neighbours_Å": {"Hf98": "O93 2.00, O115 2.02, O106 2.11, O89 2.13, O83 2.13, O87 2.21", "Hf101": "F129 2.00, O114 2.01, O95 2.03, O107 2.18, O89 2.18, O88 2.33, N117 2.42", "N117": "H126 1.01, H130 1.01, H121 1.02, Hf101 2.42", "F129": "Hf101 2.00", "H130": "N117 1.01"}, "bader_charges_e": {"Hf98": 2.7, "Hf101": 2.72, "N117": -1.19, "F129": -0.77, "H130": 0.42}, "gap_eV": {"r²SCAN+rVV10": 4.24, "HSE06-D3(BJ)": 5.34}, "dipole_e_Å": -0.03}, {"state": "the surface after the step", "is": "a minimum", "lengths_Å": {"Hf101–F129": 1.97}, "stiff_vibrations_per_cm": [3728], "bonded_neighbours_Å": {"Hf98": "O93 1.99, O115 1.99, O106 2.10, O89 2.13, O83 2.15, O87 2.22", "Hf101": "O95 1.97, O114 1.98, O89 2.15, O107 2.16, O88 2.32, F129 1.97", "F129": "Hf101 1.97"}, "bader_charges_e": {"Hf98": 2.69, "Hf101": 2.69, "F129": -0.76}, "gap_eV": {"r²SCAN+rVV10": 4.25, "HSE06-D3(BJ)": 5.34}, "band_edges_from_the_vacuum_eV": {"r²SCAN+rVV10": {"highest_filled": -6.55, "lowest_empty": -2.3}, "HSE06-D3(BJ)": {"highest_filled": -7.24, "lowest_empty": -1.9}}, "dipole_e_Å": -0.32}, {"state": "the leaving gas", "is": "a molecule of NH₃", "lengths_Å": {"N117–H130": 1.01}, "stiff_vibrations_per_cm": [1669, 1669, 3475, 3591, 3592], "bonded_neighbours_Å": {"N117": "H121 1.01, H126 1.01, H130 1.01", "H130": "N117 1.01"}, "bader_charges_e": {"N117": -1.05, "H130": 0.35}, "homo_lumo_gap_eV": {"r²SCAN+rVV10": 6.23, "HSE06-D3(BJ)": 6.76}}]}, "structures": {"about": "Positions in Å of the reacting groups and the atoms that hold them, with the vacuum along +z. The minima and saddles are r²SCAN+rVV10's. The slab is periodic in its plane, so two bonded atoms may be printed a cell apart.", "the path's start": "O83 5.99 8.65 14.04; O87 7.80 6.46 14.62; O88 7.80 11.65 14.62; O89 8.28 9.13 14.92; O93 4.97 7.00 15.76; O95 10.05 12.18 15.76; Hf98 6.77 7.95 15.99; Hf101 8.84 10.59 16.24; O106 5.62 9.64 16.70; O107 10.70 9.64 16.72; O114 7.41 11.60 17.14; O115 7.42 6.43 17.15; N117 8.08 9.03 17.61; H121 8.70 8.29 17.93; H126 7.48 9.28 18.39; F129 9.36 10.45 20.78; H130 9.16 10.09 19.96", "the path's end": "O83 5.99 8.63 13.98; O87 7.78 6.45 14.62; O88 7.82 11.68 14.65; O89 8.26 9.14 15.10; O93 4.96 6.95 15.68; O95 10.09 12.16 15.65; Hf98 6.69 7.92 15.87; Hf101 8.92 10.72 16.46; O106 5.70 9.57 16.72; O107 10.73 9.52 16.69; O114 7.22 11.55 17.12; O115 7.53 6.63 17.18; N117 8.34 9.17 18.24; H121 8.25 8.16 18.18; H126 7.55 9.54 18.75; F129 9.70 11.47 18.15; H130 9.17 9.39 18.79"}, "run_times": ["search for the step's paths with the learned potential PET-MAD and D3(BJ) (130 atoms): 4,127 s on 16 vCPUs (AMD EPYC).", "starts for a second search with the learned potential PET-MAD and D3(BJ) (130 atoms): 444 s on 8 vCPUs (AMD EPYC).", "searches for saddles and their ends with a learned potential, and not DFT (130 atoms): 47 s on one shared H100.", "single points on a second search's paths with the learned potential PET-MAD and D3(BJ) (130 atoms): 141 s on 4 vCPUs (AMD EPYC).", "r²SCAN+rVV10 relaxation, with the learned potential PET-MAD choosing the steps, 6 runs (126 to 130 atoms): 49 to 108 s each on 16 vCPUs (AMD EPYC, Intel Xeon, Intel Xeon 6975P-C).", "r²SCAN+rVV10 single point, with a search for lower electronic states, 8 runs (126 to 130 atoms): 123 to 197 s each on 16 vCPUs (AMD EPYC, Intel Xeon, Intel Xeon 6975P-C).", "r²SCAN+rVV10 relaxation of a molecule in the DFT code, with the learned potential PET-MAD choosing the steps, 3 runs (2 to 4 atoms): 11 to 31 s each on 8 vCPUs (AMD EPYC, Intel Xeon).", "r²SCAN+rVV10 single point of a molecule in the DFT code, with a search for lower electronic states, 3 runs (2 to 4 atoms): 17 to 35 s each on 8 vCPUs (AMD EPYC, Intel Xeon).", "r²SCAN+rVV10 search for saddles and their ends in the DFT code, with the learned potential PET-MAD choosing the steps (130 atoms): 328 s on 16 vCPUs (AMD EPYC).", "search for the lowest product with the learned potential PET-MAD and D3(BJ) (130 atoms): 288 s on 16 vCPUs (AMD EPYC).", "first guesses at the step's saddles with the learned potential PET-MAD and D3(BJ) (130 atoms): 271 s on 16 vCPUs (Intel Xeon).", "relaxations with a learned potential, and not DFT (126 atoms): 26 s on one shared H100.", "checks of the proposed structures with the learned potential PET-MAD and D3(BJ) (130 atoms): 36 s on 8 vCPUs (AMD EPYC).", "relaxations with the learned potential PET-MAD and D3(BJ) (126 atoms): 56 s on 8 vCPUs (AMD EPYC).", "rev-vdW-DF2 single point, with a search for lower electronic states, 2 runs (126 to 128 atoms): 45 to 69 s each on 16 vCPUs (AMD EPYC).", "RPBE single point, with a search for lower electronic states, 2 runs (126 to 128 atoms): 39 to 108 s each on 16 vCPUs (AMD EPYC).", "HSE06-D3(BJ) single point, with a search for lower electronic states, 2 runs (126 to 128 atoms): 18 to 20 s each on one H200.", "ωB97M-V single point, with a search for lower electronic states, 2 runs (126 to 128 atoms): 42 s each on one H200.", "rev-vdW-DF2 single point of a molecule in the DFT code, with a search for lower electronic states, 2 runs (2 to 4 atoms): 9 to 10 s each on 8 vCPUs (AMD EPYC).", "RPBE single point of a molecule in the DFT code, with a search for lower electronic states, 2 runs (2 to 4 atoms): 6 to 7 s each on 8 vCPUs (AMD EPYC).", "HSE06-D3(BJ) single point of a molecule in the DFT code, with a search for lower electronic states, 2 runs (2 to 4 atoms): 10 to 12 s each on 8 vCPUs (AMD EPYC).", "ωB97M-V single point of a molecule in the DFT code, with a search for lower electronic states, 2 runs (2 to 4 atoms): 29 to 30 s each on 8 vCPUs (AMD EPYC).", "rev-vdW-DF2 single points on 3 structures in the DFT code, with a search for lower electronic states (130 atoms): 213 s on 16 vCPUs (AMD EPYC).", "RPBE single points on 3 structures in the DFT code, with a search for lower electronic states (130 atoms): 153 s on 16 vCPUs (AMD EPYC).", "HSE06-D3(BJ) single points on 3 structures in the DFT code, with a search for lower electronic states (130 atoms): 57 s on one H200.", "ωB97M-V single points on 3 structures in the DFT code, with a search for lower electronic states (130 atoms): 128 s on one H200.", "r²SCAN+rVV10 force constants by finite differences in the DFT code, 4 runs (126 to 130 atoms): 542 to 1,089 s each on 16 vCPUs (AMD EPYC).", "r²SCAN+rVV10 force constants by finite differences in the DFT code, 2 runs (2 to 4 atoms): 25 to 42 s each on 8 vCPUs (AMD EPYC)."]}